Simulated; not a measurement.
{"formula": "CaAu2SnS4", "space_group": "I222", "property": "phonon spectrum", "method": {"name": "harmonic phonons by finite displacements in r²SCAN+rVV10", "program": "Our DFT code for the forces and phonopy 4.13 for the interpolation, with our own scripts for the force constants and sums", "known_error": "In our tests of r²SCAN, 11 of 136 crystals with a measured structure had an imaginary mode, and in 7 crystals whose lowest mode was at 20i to 73i cm⁻¹, VASP's lay within 9 cm⁻¹ of it."}, "notes": ["The force constants are from frozen waves at 5 distinct wavevectors, on a superlattice that is at least 12 Å across.", "The LO–TO splitting is from Born charges and ε∞ found by perturbation theory in our DFT code with r²SCAN.", "The optical frequencies at Γ are without the shift of the longitudinal modes.", "The zone's boundary is listed only where a wave doubles the cell.", "The dispersion's lines are in the reciprocal axes of the conventional cell, and run from Γ up to the wave that doubles the primitive cell. A point with * is interpolated, which is least sure for the lowest branches, and can make a real mode imaginary. At ζ = 0 the longitudinal modes have their shift for that direction.", "A negative frequency is an imaginary one.", "Wavevectors q are in the reciprocal axes of the conventional cell.", "The values leave out spin–orbit coupling.", "The remaining notes are on the crystal's structure and ground state.", "The gap in r²SCAN+rVV10 is typically 20 to 30% too narrow, by our tests."], "caution": "Some of these results are doubtful; see the notes after them.", "structure": {"cell": {"a": 6.436, "b": 7.096, "c": 8.528}, "sites": [["Ca", "2a", 0, 0, 0], ["Au", "4h", 0.5, 0.2819, 0], ["Sn", "2d", 0, 0.5, 0], ["S", "8k", 0.2091, 0.2891, 0.8404]], "relaxed_in": "r²SCAN+rVV10", "starting_structure": "a calculated one from the Alexandria database"}, "values": {"has_imaginary_modes": true, "most_imaginary_frequency_cm-1": -74, "most_imaginary_at": "q = (0, 0, 1)", "highest_frequency_cm-1": 359, "optical_frequencies_at_gamma_cm-1": [43, 51, 60, 62, 67, 72, 79, 108, 162, 202, 206, 207, 251, 306, 316, 316, 317, 319, 336, 341, 353], "highest_longitudinal_frequency_at_gamma_cm-1": 359, "frequencies_at_zone_boundary_cm-1": {"q = (0, 0, 1)": [-74, -42, 25, 45, 51, 54, 60, 65, 69, 87, 114, 170, 210, 214, 218, 256, 300, 308, 320, 323, 341, 341, 342, 352], "q = (1/2, 0, 1/2)": [-58, 27, 42, 43, 51, 52, 57, 64, 67, 68, 101, 165, 205, 211, 224, 249, 310, 313, 317, 323, 330, 341, 348, 350], "q = (1/2, 1/2, 0)": [-39, -14, 41, 46, 52, 52, 57, 64, 77, 95, 104, 129, 209, 213, 222, 260, 307, 317, 320, 322, 329, 340, 345, 347], "q = (0, 1/2, 1/2)": [-39, 23, 34, 37, 48, 50, 62, 66, 72, 107, 111, 137, 207, 211, 218, 270, 308, 308, 318, 324, 333, 335, 339, 354]}, "dispersion_cm-1": {"(ζ, 0, 0)": {"ζ = 0": [0, 0, 0, 43, 55, 60, 64, 67, 72, 79, 111, 162, 206, 207, 210, 251, 306, 316, 317, 319, 331, 341, 349, 353], "ζ = 1/4*": [-27, 24, 41, 43, 46, 56, 61, 65, 68, 73, 102, 162, 204, 211, 214, 250, 306, 311, 322, 323, 331, 342, 348, 351], "ζ = 1/2*": [-54, 19, 39, 48, 49, 50, 52, 59, 65, 75, 100, 165, 203, 217, 218, 250, 310, 312, 320, 323, 330, 342, 348, 350], "ζ = 3/4*": [-68, -33, 28, 41, 50, 52, 59, 62, 66, 83, 109, 169, 208, 217, 218, 253, 305, 312, 319, 323, 337, 337, 346, 353], "ζ = 1": [-74, -42, 25, 45, 51, 54, 60, 65, 69, 87, 114, 170, 210, 214, 218, 256, 300, 308, 320, 323, 341, 341, 342, 352]}, "(0, ζ, 0)": {"ζ = 0": [0, 0, 0, 43, 51, 60, 62, 67, 72, 81, 108, 162, 202, 206, 207, 289, 306, 316, 317, 319, 323, 336, 341, 359], "ζ = 1/4*": [-15, 3, 30, 31, 51, 57, 60, 67, 73, 91, 109, 146, 204, 208, 213, 286, 306, 315, 316, 319, 327, 336, 341, 357], "ζ = 1/2*": [-49, -21, 34, 35, 47, 53, 62, 68, 71, 103, 111, 137, 207, 213, 218, 276, 305, 311, 318, 321, 334, 338, 340, 355], "ζ = 3/4*": [-67, -37, 29, 42, 49, 54, 61, 66, 69, 92, 113, 160, 209, 215, 218, 262, 302, 309, 319, 323, 339, 340, 341, 353], "ζ = 1": [-74, -42, 25, 45, 51, 54, 60, 65, 69, 87, 114, 170, 210, 214, 218, 256, 300, 308, 320, 323, 341, 341, 342, 352]}, "(0, 0, ζ)": {"ζ = 0": [0, 0, 0, 51, 57, 60, 62, 68, 72, 79, 108, 162, 202, 207, 214, 251, 306, 316, 316, 319, 333, 336, 342, 353], "ζ = 1/4*": [-9, 19, 20, 43, 48, 60, 61, 66, 71, 81, 109, 163, 204, 210, 213, 252, 307, 311, 319, 322, 334, 335, 341, 353], "ζ = 1/2*": [-41, -12, 27, 40, 44, 58, 60, 64, 68, 84, 111, 166, 207, 211, 216, 253, 306, 308, 319, 328, 331, 338, 341, 353], "ζ = 3/4*": [-66, -32, 24, 43, 52, 54, 60, 64, 67, 86, 113, 169, 209, 212, 219, 255, 302, 308, 320, 325, 337, 340, 341, 353], "ζ = 1": [-74, -42, 25, 45, 51, 54, 60, 65, 69, 87, 114, 170, 210, 214, 218, 256, 300, 308, 320, 323, 341, 341, 342, 352]}}, "density_of_states": {"bin_width_cm-1": 20, "percent_of_modes": [2, 6, 14, 11, 3, 5, 1, 2, 1, 0, 11, 1, 2, 2, 0, 12, 12, 10], "percent_imaginary": 5.4}, "mean_frequency_cm-1": null, "zero_point_energy_meV_per_atom": null, "vibrational_entropy_J_per_K_mol_atoms": null, "isochoric_heat_capacity_J_per_K_mol_atoms": null}, "ground_state": {"method": "r²SCAN+rVV10", "program": "our DFT code", "energy_above_hull_meV_per_atom": 90, "magnetic_order": "none"}, "notes_on_the_results": {"notes": ["There are imaginary modes at 4 of the 5 wavevectors that were calculated. The lowest calculated mode is 74i cm⁻¹ at the zone-boundary point q = (0, 0, 1). It has 62% of its kinetic energy on Ca and 36% on S. Ca moves furthest. So the crystal would distort at 0 K, unless zero-point motion prevents it. Heat can make such a structure stable, which harmonic phonons can't show.", "The sums over the modes don't count as values, since they need every mode to be real. With every imaginary mode, which is 5.4% of all, taken as a real one of the same size, the sums over the zone give a mean frequency of 179 cm⁻¹, a zero-point energy of 33.4 meV per atom, and at 298 K an entropy of 38.2 and a heat capacity of 22.9 J/(K·mol of atoms). The lowest gap in the spectrum runs from 114 to 128 cm⁻¹."]}, "run_times": {"this_property": ["Our DFT code, r²SCAN+rVV10 single point, 15 runs (8 atoms, 128 k-points): 21 to 35 s each on 4 vCPUs (AMD EPYC), summing to 7.0 min.", "Our DFT code, r²SCAN+rVV10 single point, 43 runs (16 atoms, 64 k-points): 8 to 21 s each on 16 vCPUs (AMD EPYC), summing to 10 min.", "Our DFT code, r²SCAN DFPT permittivity and Born charges with their ground state (8 atoms, 96 k-points, further k-points of its own for the field's response): 19 s on 16 vCPUs (AMD EPYC).", "phonopy, phonon spectrum and thermal properties from given force constants (8 atoms): 3 s on 4 vCPUs (Intel Xeon).", "phonopy, phonon density of states from given force constants (8 atoms): 2 s on 4 vCPUs (Intel Xeon).", "phonopy, phonon dispersion from given force constants (8 atoms): 1 s on 4 vCPUs (Intel Xeon).", "Together these used 3.3 vCPU-hours."]}}